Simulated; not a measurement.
{"formula": "KCa2Fe4As4F2", "space_group": "I4/mmm", "property": "orbital make-up of the electronic states", "method": {"name": "r²SCAN, with Löwdin's projections of the states", "program": "our DFT code", "known_error": "In our tests on 61 crystals, our DFT code and VASP agreed within 0.05 eV on a centre and 1 point on a share nine times in ten, but another choice of orbitals often changes a share by 10 to 60% of itself, and typically moves a centre by 0.1 eV, or by 0.3 for an early metal's d and 0.7 for a metal's p."}, "notes": ["Our DFT code projects the states on free atoms' orbitals, made orthogonal by Löwdin's method, and our own script averages over energy, so counts and shares are approximate.", "A shell's centre is the mean energy of the middle 80% of its filled states, over all its element's atoms, and its marks are the means around their 10% and 90% points. Its count includes its share of the bonds, so a formally empty shell has one too.", "What a shell has below the lowest energy that is counted, as in the 2s bands of N, O and F, is left out, so its count can be short.", "Energies are from the Fermi level, and states are counted down to −12 eV, or −17 for K 3p and As 4s. A shell may have gaps between its marks, so its centre is a mean and needn't be a level. Weight in a distant band can pull a mark far out, and the centre too.", "Densities of states are of both spins, and are converged to about 5%, except beside narrow peaks and in dips. Those at the Fermi level are averaged over about 0.1 eV, so beside a steep edge they take in its tail.", "The empty d shell of K isn't projected on, though those of Ca, Sr and Ba are. So the other atoms' figures take in part of that weight, and can read up to about a fifth higher than they would beside one of those three.", "The rest of the states lies in shells that aren't named, such as most elements' outer s, or in no orbital, as between the atoms. Most metals' empty p shells aren't projected on, so their neighbours' counts and shares take in part of that weight.", "The empty d shell of Ca is projected on for the shares, and not for the counts.", "The d shell of Ca is wide enough to take in part of the neighbours' states, so its weight at the Fermi level can be too high.", "The remaining notes are on the crystal's structure and ground state.", "In square sheets of Fe in tetrahedra, r²SCAN gives moments that are too large, and often a gap. Real crystals with such sheets are mostly metals, with smaller moments or, as in FeSe and LiFeAs, no magnetic order.", "r²SCAN can give a metal moments that are too large, or that the real one lacks, and can choose the wrong order."], "caution": "The crystal's structure or ground state is in some doubt; see the notes after the results.", "values": {"filled_shells": {"K 3p": {"electrons_per_atom": 6.0, "centre_eV": -14.55, "lower_mark_eV": -14.7, "upper_mark_eV": -14.5}, "Fe 3d": {"electrons_per_atom": 6.7, "centre_eV": -2.87, "lower_mark_eV": -4.6, "upper_mark_eV": -0.6}, "As 4s": {"electrons_per_atom": 1.7, "centre_eV": -11.12, "lower_mark_eV": -11.9, "upper_mark_eV": -7.2}, "As 4p": {"electrons_per_atom": 4.2, "centre_eV": -2.98, "lower_mark_eV": -4.9, "upper_mark_eV": -0.8}, "F 2p": {"electrons_per_atom": 5.8, "centre_eV": -6.77, "lower_mark_eV": -7.5, "upper_mark_eV": -6.0}}, "states_at_the_fermi_level_per_eV_per_atom": 0.41, "mean_states_per_eV_per_atom_in_ranges_from_the_fermi_level": {"−1.5 to 0 eV": 0.52, "−0.3 to 0 eV": 0.33, "0 to 0.3 eV": 0.22, "0 to 1.5 eV": 0.38}, "shares_at_the_fermi_level_percent": {"Fe 3d": 82, "As 4p": 6, "Ca 3d": 2, "As 4s": 1, "the rest": 9}, "states_at_the_fermi_level_per_eV_per_atom_of_its_element": {"Ca 3d": 0.047, "Fe 3d": 1.08, "As 4s": 0.011, "As 4p": 0.084, "F 2p": 0.002}}, "structure": {"cell": {"a": 3.905, "c": 31.34}, "sites": [["K", "2a", 0, 0, 0], ["Ca", "4e", 0, 0, 0.2912], ["Fe", "8g", 0, 0.5, 0.1119], ["As", "4e", 0, 0, 0.1591], ["As", "4e", 0, 0, 0.4336], ["F", "4d", 0, 0.5, 0.25]], "relaxed_in": "r²SCAN", "starting_structure": "a calculated one from the Open Quantum Materials Database"}, "ground_state": {"method": "r²SCAN", "program": "our DFT code", "energy_above_hull_meV_per_atom": 18, "magnetic_order": "antiferromagnetic"}, "notes_on_the_results": {"notes": ["Within 1.5 eV of the Fermi level the density of states, per eV and atom and averaged over about 0.1 eV, is highest (0.99) at the upper end of that range. Within 1.5 eV of the Fermi level it is lowest (0.049) at +0.45 eV.", "The remaining notes are on the crystal's structure and ground state.", "In its magnetic order, a distortion strains the crystal by up to 1.5%, which is averaged out in the structure that is given."]}, "run_times": {"this_property": ["Our DFT code, r²SCAN single point with density of states, 2 runs (26 atoms, 7×7×7 k-mesh, 12×12×12 k-mesh for the density of states, spin-polarised): 6.7 to 9.5 min each on 16 vCPUs (AMD EPYC).", "Of these, the runs added for the analysis of the shells (methods run: r²SCAN) used 1.8 vCPU-hours.", "Of these, the runs added for the analysis of the Fermi level (methods run: r²SCAN) used 2.5 vCPU-hours.", "A calculation may also rest on runs that weren't added for it."]}}